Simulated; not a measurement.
{"material": "P-6m2 NbN(10-10) on Fm-3m Ag(100)", "family": "joints between two conductors", "design": {"substrate": "Ag", "film": "NbN P-6m2", "fit": 1}, "method": "One abrupt interface between two stoichiometric slabs in vacuum, at 0 K, with the film strained to the substrate. Each crystal was relaxed beforehand in r²SCAN+rVV10 in VASP. The learned potential PET-MAD ranked its faces and endings, and with D3 chose the arrangement, and but for a ferromagnet set the film's thinning and inner displacements and each slab's far face, which DFT holds as they are. r²SCAN+rVV10 in our DFT code (PAW, 480 eV, dipole correction) relaxed up to 6 Å on each side of the interface, and the same atoms of each slab alone, for up to three pairs of endings. The values are those of the pair with the highest work of separation less what its two cuts cost in the potential.", "check_against_measurements": {"summary": "The works were compared with published values for 30 pairs. The 6 pairs of solid elements, whose values rest on estimated surface energies, were 0.27 J/m² off (root mean square), but the 24 of a metal on a carbide, nitride or boride, mostly measured as liquid drops and then raised by 28% (the median by which the solid metals' calculated surface energies exceed their liquids' measured surface tensions), were 1.3 J/m² too high on average, and their differences hardly beat predicting none (1.15 against 1.26 J/m²). The work functions of 41 faces, nearly all of elements, were 0.31 eV off, and 0.11 eV too low on average. Works between other compounds, and the distance, are unchecked. About a fifth of the library was added after this comparison: most of its magnets, ordered alloys and semimetals, every crystal of over 24 atoms, and those with Pr, Nd or a noble gas.", "properties": {"work of separation": {"bar": "missed, with an error in a change of 1.18 J/m², against a bar of 0.45 and 1.44 for predicting no change", "least_change_taken_as_resolved": "1.45 J/m²"}, "contact potential": {"bar": "missed, with an error in a change of 0.41 eV, against a bar of 0.30 and 0.82 for predicting no change", "least_change_taken_as_resolved": "0.45 eV"}}}, "warnings": ["Nothing tests whether the two crystals would react, or whether this interface could be grown. Other faces, endings or oxygen contents can give very different values."], "substrate": {"formula": "Ag", "space_group": "Fm-3m", "lattice_lengths_A": [4.083, 4.083, 4.083], "face": "(100)", "cells_in_the_ending": 1, "outer_planes_before_relaxing": "Ag, Ag at 2.0 Å", "bare_work_function_eV": 4.32}, "film": {"formula": "NbN", "space_group": "P-6m2", "lattice_lengths_A": [2.948, 2.948, 2.873], "face": "(10-10)", "cells_in_the_ending": 1, "outer_planes_before_relaxing": "N, Nb at 0.9 Å, N at 2.6 Å", "bare_work_function_eV": 5.7}, "fit": "1 cell of NbN(10-10) on 1 of Ag(100), with [1-210] along [011], in 8.3 Å² and 16 atoms; the film is strained by +0.5% and −2.1% in the plane and +0.5% along its normal", "values": {"work_of_separation_J_per_m2": 1.79, "shortest_distance_across_A": 2.27, "contact_potential_eV": 1.39}, "standard_errors": {}, "definitions": {"work_of_separation_J_per_m2": "The energy to part the interface into two relaxed slabs, with the film still strained.", "shortest_distance_across_A": "The shortest distance between an atom of the substrate and one of the film.", "contact_potential_eV": "The film's work function less the substrate's, on the bare faces that join."}, "search": ["the learned potential PET-MAD, with D3's dispersion, relaxed 32 placings, and has a work of separation of 1.74 J/m² for this one", "NbN ends, before relaxing and in one cell of its face, in N, Nb at 0.9 Å, N at 2.6 Å"], "other_endings": [], "bonding": "shortest distance across 2.27 Å (N–Ag, the film's atom first); contacts within 1.17 times their covalent radii and 0.7 Å of both atoms' shortest: N–Ag 12.0 per nm² at 2.27 Å", "structure": {"cell_A": [[2.887, 0.0, 0.0], [0.0, 2.887, 0.0], [0.0, 0.0, 38.4]], "symbols": "Ag Ag Ag Ag Ag Ag Nb N Nb N Nb N Nb N Nb N", "substrate_atoms": 6, "positions_from_the_learned_potential_A": [[1.44, 1.45, 7.54], [2.89, 2.89, 9.55], [1.44, 1.45, 11.6], [0.0, 2.89, 13.63], [1.44, 1.44, 15.67], [2.88, 2.88, 17.68], [1.45, 1.43, 30.86], [0.0, 2.87, 29.98], [0.0, 1.43, 28.3], [1.45, 2.87, 27.43], [1.45, 1.43, 25.73], [0.01, 2.87, 24.87], [0.01, 1.43, 23.16], [1.45, 2.87, 22.31], [1.45, 1.43, 20.58], [0.01, 2.87, 19.92]], "relaxed_positions_A": [[1.44, 1.45, 7.54], [2.89, 2.89, 9.55], [1.44, 1.45, 11.6], [0.0, 2.89, 13.64], [1.44, 1.44, 15.69], [2.88, 2.88, 17.69], [1.45, 1.43, 30.87], [0.0, 2.87, 30.0], [0.0, 1.43, 28.32], [1.45, 2.87, 27.45], [1.45, 1.43, 25.74], [0.01, 2.87, 24.88], [0.01, 1.43, 23.18], [1.45, 2.87, 22.32], [1.45, 1.43, 20.6], [0.01, 2.87, 19.96]], "largest_force_eV_per_A": 0.051}, "run_times": ["structure search with the learned potential PET-MAD and D3 (16 atoms): 72 s on 16 vCPUs (AMD EPYC).", "r²SCAN+rVV10 relaxation of a slab in our DFT code, 3 runs (6 to 16 atoms): 17 to 20 s each on 16 vCPUs (AMD EPYC).", "r²SCAN+rVV10 single point of a slab in our DFT code, 3 runs (6 to 16 atoms): 5 to 88 s each on 16 vCPUs (AMD EPYC)."]}